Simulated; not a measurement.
{"formula": "AgPbBiSe3", "space_group": "P2_1/m", "property": "relaxed structure and formation energy", "method": {"name": "r²SCAN+rVV10", "program": "dft"}, "notes": ["A learned potential took the relaxation's first steps, and DFT finished it. No distortion of lower symmetry was looked for, except any that an order of spins or orbitals brings, so the crystal may be unstable against one.", "The values with spin–orbit coupling rest on a further run, with no atom moved. All the others leave it out. In our tests on four compounds of Pb, formation energies lay 0.12 eV per atom below measured enthalpies on average without the coupling, and 0.03 below with it.", "The hull is built from a list of measured and predicted phases of these elements, in the same method. Most of those were relaxed by a learned potential and then loosely by DFT, which in a few left the potential's cell as it was.", "In our tests the cohesive energies of 22 transition metals missed by 0.4 eV per atom on average, and a compound carries its elements' errors in proportion.", "Without spin–orbit coupling, which lowers free atoms of Tl, Pb, Bi and Po, the cohesive energy is too high.", "A label such as Se1 counts that element's sites, in the structure's order.", "The formation energy is relative to fcc Ag, fcc Pb, rhombohedral Bi and trigonal Se.", "Our list of phases has no other structure of this formula, so none was compared.", "Its two gaps alone don't show whether spin–orbit coupling has inverted the bands.", "r²SCAN+rVV10 puts Cu's and Ag's filled d levels too high, so such a compound's gap is typically 0.6 to 1.1 eV too narrow, and can close.", "With spin–orbit coupling a gap in r²SCAN+rVV10 is usually too narrow, unless the bands are inverted, so it needn't be nearer the real one than the gap without."], "structure": {"cell": {"a": 8.441, "b": 4.151, "c": 9.297, "beta": 102.26}, "sites": [["Ag", "2e", 0.0792, 0.25, 0.0883], ["Pb", "2e", 0.2035, 0.25, 0.7655], ["Bi", "2e", 0.6813, 0.25, 0.6477], ["Se", "2e", 0.0898, 0.25, 0.3785], ["Se", "2e", 0.5711, 0.25, 0.3372], ["Se", "2e", 0.7399, 0.25, 0.9888]], "relaxed_in": "r²SCAN+rVV10", "before_relaxation": {"source": "a calculated one from the Alexandria database", "space_group": "P2_1/m", "cell": {"a": 8.669, "b": 4.19, "c": 9.348, "beta": 101.3}, "sites": [["Ag", "2e", 0.0801, 0.25, 0.0897], ["Pb", "2e", 0.1928, 0.25, 0.7594], ["Bi", "2e", 0.6758, 0.25, 0.649], ["Se", "2e", 0.0986, 0.25, 0.3814], ["Se", "2e", 0.5745, 0.25, 0.3392], ["Se", "2e", 0.7474, 0.25, 0.9946]]}}, "values": {"formation_energy_eV_per_atom": -0.4, "energy_above_hull_meV_per_atom": 43, "cohesive_energy_eV_per_atom": 3.22, "band_gap_eV": 1.03, "gap_is_direct": false, "least_direct_gap_eV": 1.19, "density_g_per_cm3": 7.94, "volume_Å3_per_atom": 26.53, "magnetic_order": "none", "formation_energy_with_spin_orbit_eV_per_atom": -0.318, "band_gap_with_spin_orbit_eV": 0.66, "least_direct_gap_with_spin_orbit_eV": 0.78, "dimensions_of_bonding": 3, "is_polar": false, "nearest_neighbours_Å": {"Ag–Se": 2.68, "Bi–Se": 2.84, "Pb–Se": 3.05}, "neighbours": {"Ag": "4 Se (1 at 2.68, 2 at 2.76 and 1 at 2.82 Å), 2 Ag at 2.80 Å and 1 Pb at 3.38 Å [AgSe₄ tetrahedron, angles 98 to 120°]", "Pb": "7 Se at 3.05 to 3.52 Å and 1 Ag at 3.38 Å", "Bi": "6 Se at 2.84 to 3.10 Å [BiSe₆ octahedron, angles 85 to 97°]", "Se1": "1 Ag at 2.68 Å, 2 Bi at 2.88 Å and 3 Pb (2 at 3.29 and 1 at 3.52 Å)", "Se2": "3 Bi (1 at 2.84 and 2 at 3.00 Å) and 2 Pb at 3.10 Å", "Se3": "3 Ag (2 at 2.76 and 1 at 2.82 Å), 2 Pb at 3.05 Å and 1 Bi at 3.10 Å"}, "shortest_distances_of_other_pairs_Å": {"Ag–Bi": 3.51}, "lowest_mixture_of_other_formulas": [{"formula": "AgBiSe2", "space_group": "R-3m", "share_of_atoms": 0.667, "formation_energy_eV_per_atom": -0.33, "structure_is_from": "the Materials Project"}, {"formula": "PbSe", "space_group": "Fm-3m", "share_of_atoms": 0.333, "formation_energy_eV_per_atom": -0.669, "structure_is_from": "the Materials Project"}], "energy_above_that_mixture_meV_per_atom": 43}, "measured": ["Measured on AgPbBiSe3 (cubic, Fm-3m): band gap 0.48 eV."], "notes_on_the_results": {"notes": ["Through its 4 Se, Ag shares edges with 2 Ag, 3 Pb and 2 Bi, and corners with 2 Ag (Ag–Se–Ag 98°), 3 Pb and 1 Bi. Through its 7 Se, Pb shares faces with 2 Pb, edges with 3 Ag, 2 Pb and 4 Bi, and corners with 3 Ag and 6 Bi. Through its 6 Se, Bi shares edges with 2 Ag, 4 Pb and 4 Bi, and corners with 1 Ag and 6 Pb.", "No moments survive from a start with parallel spins.", "The band gap is indirect, from a point near k = (0.07, 0.09, −0.41) to a point near k = (0.3, 0, −0.5). At their nearest, the two edges' k-points lie 0.22 Å⁻¹ apart. The least direct gap lies at a point near k = (0.06, 0.09, −0.43). Here k is in the reciprocal axes of the conventional cell."], "on_the_method": {"known_error": "On compounds with a large volume per atom in our tests, it missed measured formation enthalpies by 0.06 eV per atom and volumes by 1.7% on average. Its competing phases and elements may have used any of our builds. Put on one zero, their energies agreed within 0.13 meV per atom in nine of ten, but about one magnetic run in fifty ended in another state."}}, "run_times": {"relaxation_and_ground_state": ["The learned potential PET-MAD, first guess at the structure, which DFT may not use (12 atoms): 9 s on 4 vCPUs (AMD EPYC).", "r²SCAN+rVV10 single point, 2 runs (12 atoms): 24 s (24 k-points) and 40 s (36 k-points, spin-polarised) on 4 vCPUs (Intel Xeon).", "r²SCAN+rVV10 single point (12 atoms, 120 k-points): 10 s on 16 vCPUs (Intel Xeon).", "r²SCAN+rVV10 relaxation (12 atoms, 36 k-points, 10 steps): 8 s on 16 vCPUs (AMD EPYC).", "r²SCAN+rVV10 single point with band energies, 3 runs (12 atoms, 36 k-points): from 12 s (bands at 35 k-points) to 22 s (bands at 87 k-points) on 16 vCPUs (Intel Xeon), summing to 47 s.", "r²SCAN+rVV10 single point with band energies, 3 runs (12 atoms, 36 k-points): from 40 s (bands at 15 k-points) to 56 s (bands at 22 k-points) on 4 vCPUs (Intel Xeon), summing to 2.4 min.", "r²SCAN+rVV10+SOC single point with band energies, 2 runs (12 atoms, 24 k-points): 9 s (bands at 17 k-points) and 25 s (with a search for the band edges over many further k-points) on 16 vCPUs.", "Together these used 41 vCPU-minutes."]}}